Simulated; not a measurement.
{"formula": "Cu2ZnSiTe2Se2", "space_group": "Fmm2", "property": "refractive index and optical absorption", "method": {"name": "r²SCAN by independent particles, moved to HSE06's gap, without excitons, local fields, phonons or spin–orbit coupling", "program": "dft", "known_error": "In our tests on 54 crystals with direct gaps over 1.2 eV, it missed the refractive index measured below the gap by 3% on average, while Abbe numbers were about a quarter too high, and absorption near the edge was often only half the measured."}, "notes": ["The onsets share the error of HSE06's gap. In our tests on 80 compounds of Cu or Ag, HSE06 missed the measured gap by 0.35 eV on average, and was usually too narrow.", "Coordinates of k are in the reciprocal axes of the conventional cell.", "The remaining notes are on the crystal's structure and ground state.", "The ground state's two gaps alone don't show whether spin–orbit coupling has inverted the bands.", "r²SCAN puts Cu's and Ag's filled d levels too high, so such a compound's gap is typically 0.6 to 1.1 eV too narrow, and can close."], "caution": "Some of these results are doubtful; see the notes after them.", "structure": {"cell": {"a": 8.094, "b": 8.215, "c": 11.456}, "sites": [["Cu", "8b", 0.25, 0.25, 0], ["Zn", "4a", 0, 0, 0.2297], ["Si", "4a", 0, 0, 0.7298], ["Te", "8c", 0, 0.2421, 0.8653], ["Se", "8d", 0.2351, 0, 0.6103]], "relaxed_in": "r²SCAN", "starting_structure": "a calculated one from the Open Quantum Materials Database"}, "values": {"refractive_index_at_long_wavelengths": 2.98, "electronic_permittivity": 8.89, "refractive_index_at_589_nm": 3.25, "refractive_index_at_589_nm_by_polarisation": {"along a": 2.91, "along b": 3.33, "along c": 3.5}, "birefringence_at_long_wavelengths": 0.137, "birefringence_at_589_nm": 0.592, "abbe_number": null, "onset_of_direct_absorption_at_1_per_μm_eV": 1.27, "onset_above_band_gap_eV": 0.35, "onset_of_direct_absorption_at_10_per_μm_eV": 2.31, "direct_absorption_at_589_nm_per_μm": 7.8, "efficiency_of_an_ideal_solar_cell_0.5_μm_thick_by_direct_absorption_percent": 23.0}, "ground_state": {"method": "r²SCAN", "program": "dft", "energy_above_hull_meV_per_atom": 48, "magnetic_order": "none"}, "notes_on_the_results": {"notes": ["Every transition is moved up by 0.58 eV, which makes the least direct gap 1.03 eV, as in HSE06. The band gap in HSE06 is 0.92 eV, and without phonons nothing is absorbed between the two.", "The transition across r²SCAN's least direct gap, at the zone-boundary point k = (1, 0, 0), is forbidden or nearly so: its Kane energy 2|p|²/m is under 0.01 eV. The first transition at that point whose mean Kane energy is 1 eV or more lies 1.73 eV higher.", "Some polarisation reaches 1 per μm at 1.08 eV, and at 1.42 eV all of them do, a spread of 0.34 eV. By axis, it is first reached at 1.08 eV along a, 1.31 eV along b and 1.42 eV along c.", "Up to 8 eV, the mean ε₂, smoothed, has peaks of 4.9 at 2.7 eV and 11 at 4.4 eV.", "Light of 589 nm lies above the direct gap, so the index there is the real part of a complex one, which we haven't tested and which can change fast with the wavelength. The mean index rises by 0.1461 from 656 to 486 nm, for an Abbe number of 15.4, which doesn't count, since the crystal absorbs at or near those wavelengths.", "Sunlight (AM1.5G) offers 52.0 mA/cm² above the band gap of 0.92 eV, of which a film 500 nm thick on a mirror, with no reflection at its front, absorbs 39.7 by direct transitions. With only the radiative loss of a perfect absorber with that gap, a film's efficiency would be 23.0%. That is as uncertain as the absorption near the edge.", "The shift exceeds the gap that it corrects, so the strength of the absorption near the edge is uncertain. If p, d or f levels of Te form a band edge, spin–orbit coupling mixes them, which can brighten a weak or forbidden transition, though not one that parity forbids, and can shrink the spread between polarisations.", "Spin–orbit coupling, which is left out, narrows the least direct gap by 0.08 eV, and may move the onsets by as much."]}, "run_times": {"this_property": ["HSE06 single point with band energies (8 atoms, 75 k-points, bands at 3 k-points): 34 s on 16 vCPUs (AMD EPYC).", "HSE06 single point (8 atoms, 75 k-points): 49 s on 16 vCPUs (AMD EPYC).", "r²SCAN single point with independent-particle optics, 2 runs (8 atoms, 180 k-points): 27 s (1 k-point for the optics, 11 empty bands) and 4.1 min (36 empty bands) on 4 vCPUs (AMD EPYC).", "Together these used 40 vCPU-minutes."]}}